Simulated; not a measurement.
{"formula": "NbP2Se8", "space_group": "P-4n2", "property": "relaxed structure and formation energy", "method": {"name": "r²SCAN+rVV10", "program": "dft"}, "notes": ["A learned potential took the relaxation's first steps, and DFT finished it. No distortion of lower symmetry was looked for, except any that an order of spins or orbitals brings, so the crystal may be unstable against one.", "The hull is built from a list of measured and predicted phases of these elements, in the same method. Most of those were relaxed by a learned potential and then loosely by DFT, which in a few left the potential's cell as it was.", "In our tests the cohesive energies of 22 transition metals missed by 0.4 eV per atom on average, and a compound carries its elements' errors in proportion.", "A label such as Se1 counts that element's sites, in the structure's order.", "The formation energy is relative to bcc Nb, black P (measured enthalpies usually start from red P or else from white P, which lies higher) and trigonal Se.", "Our list of phases has no other structure of this formula, so none was compared.", "The gap in r²SCAN+rVV10 is typically 20 to 30% too narrow, by our tests."], "values": {"formation_energy_eV_per_atom": -0.327, "energy_above_hull_meV_per_atom": 0, "cohesive_energy_eV_per_atom": 3.55, "band_gap_eV": 1.15, "gap_is_direct": false, "least_direct_gap_eV": 1.21, "density_g_per_cm3": 4.23, "volume_Å3_per_atom": 28.07, "magnetic_order": "none", "dimensions_of_bonding": 3, "is_polar": false, "nearest_neighbours_Å": {"P–Se": 2.15, "Se–Se": 2.29, "Nb–Se": 2.63}, "neighbours": {"Nb": "8 Se at 2.63 to 2.82 Å and 1 Nb at 2.92 Å", "P": "4 Se at 2.15 to 2.28 Å", "Se1": "1 P at 2.17 Å and 1 Nb at 2.74 Å (P–Se–Nb 87°)", "Se2": "2 P at 2.27 and 2.28 Å (104° apart)", "Se3": "1 Se at 2.29 Å and 2 Nb at 2.63 and 2.67 Å", "Se4": "1 P at 2.15 Å and 1 Nb at 2.82 Å (P–Se–Nb 86°)"}, "lowest_mixture_of_other_formulas": [{"formula": "Nb2PSe10", "space_group": "P2_12_12", "share_of_atoms": 0.591, "formation_energy_eV_per_atom": -0.514, "structure_is_by_analogy": true}, {"formula": "P2Se3", "space_group": "P2_1/c", "share_of_atoms": 0.256, "formation_energy_eV_per_atom": -0.069, "structure_is_by_analogy": true}, {"formula": "P2Se7", "space_group": "P-1", "share_of_atoms": 0.153, "formation_energy_eV_per_atom": -0.041, "structure_is_by_analogy": true}], "energy_above_that_mixture_meV_per_atom": 0}, "structure": {"cell": {"a": 12.739, "c": 7.61}, "sites": [["Nb", "4f", 0.0809, 0.4191, 0.25], ["P", "8i", 0.078, 0.1727, 0.0745], ["Se", "8i", 0.0128, 0.772, 0.2977], ["Se", "8i", 0.0177, 0.8533, 0.8273], ["Se", "8i", 0.0619, 0.5653, 0.0009], ["Se", "8i", 0.1905, 0.2916, 0.0085]], "relaxed_in": "r²SCAN+rVV10", "before_relaxation": {"source": "a guess, made by putting other elements into another crystal's structure, and relaxing or resizing it with learned potentials", "space_group": "P-4n2", "cell": {"a": 12.81, "c": 8.075}, "sites": [["Nb", "4f", 0.0809, 0.4191, 0.25], ["P", "8i", 0.0774, 0.1748, 0.0737], ["Se", "8i", 0.0111, 0.7733, 0.2888], ["Se", "8i", 0.0186, 0.8513, 0.8414], ["Se", "8i", 0.0619, 0.5646, 0.0162], ["Se", "8i", 0.1887, 0.2965, 0.0183]]}}, "notes_on_the_results": {"notes": ["Its formula gives only the ratio of its atoms. Judged by their distances, some form P4Se12 groups.", "Through its 8 Se, Nb shares a face with 1 Nb, and edges with 2 P. Through its 4 Se, P shares an edge with 1 Nb, and corners with 2 P (P–Se–P 104°).", "The relaxed crystal is itself among the listed phases, one built by analogy with a form of NbP₂S₈.", "No moments survive from a start with parallel spins.", "The band gap is indirect, from Z to a point near k = (0.5, 0.5, 0.26). The least direct gap lies at A. Here k is in the reciprocal axes of the conventional cell."], "on_the_method": {"known_error": "On compounds with a large volume per atom in our tests, it missed measured formation enthalpies by 0.06 eV per atom and volumes by 1.7% on average. Its competing phases and elements may have used any of our builds. Put on one zero, their energies agreed within 0.13 meV per atom in nine of ten, but about one magnetic run in fifty ended in another state."}}, "run_times": {"relaxation_and_ground_state": ["The learned potential PET-MAD, first guess at the structure, which DFT may not use (44 atoms): 12 s on 4 vCPUs (Intel Xeon).", "r²SCAN+rVV10 single point, 2 runs (44 atoms): 41 s (8 k-points, spin-polarised) and 97 s (45 k-points) on 16 vCPUs (Intel Xeon).", "r²SCAN+rVV10 relaxation (44 atoms, 8 k-points, 7 steps): 15 s on 16 vCPUs (AMD EPYC).", "r²SCAN+rVV10 single point with band energies, 3 runs (44 atoms, 8 k-points): from 12 s (bands at 5 k-points) to 2.0 min (bands at 32 k-points) on 16 vCPUs, summing to 4.2 min.", "Together these used 1.8 vCPU-hours."]}}